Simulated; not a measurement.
{"formula": "ZrO2", "space_group": "Fm-3m", "property": "the electronic and static permittivities, Born charges and optical vibrations at Γ", "method": {"name": "the dielectric response, starting from the crystal as relaxed in r²SCAN0", "program": "our DFT code", "run_in": "r²SCAN0", "as_run": ["Our DFT code calculated the response to a field and the vibrations at Γ by perturbation theory in r²SCAN0, for the relaxed crystal."], "by_quantity": ["birefringence: r²SCAN0, of the electrons alone, at long wavelengths; in size", "refractive index: r²SCAN0, of the electrons alone, at long wavelengths"], "in_general": "Perturbation theory gives the electronic permittivity and, except in most magnets, the Born charges. Where it can't take the ground state's functional, another stands in. Harmonic vibrations give the ions' part. Against measurements, r²SCAN's electronic permittivity was typically 5% off (HSE06's 2%), at worst 31% high or 66% low, and the top frequency 3%. Across 120 crystals, r²SCAN's static permittivity was typically 4% off below 20, and 21% above. Our DFT code gives the electrons' response and force constants. A repeat uses VASP. Our own scripts take slopes where runs give only forces or Berry phases, impose symmetry and sum rules, find the modes, and apply Gonze and Lee's formulas.", "caveats": ["Pure ZrO₂ is cubic only when very hot. Cubic crystals measured at room temperature usually hold Y or Ca, with O vacancies. This is the pure oxide."]}, "notes": ["Our DFT code calculated the response to a field and the vibrations at Γ by perturbation theory in r²SCAN0, for the relaxed crystal."], "values": {"electronic_permittivity": 4.65, "static_permittivity": 32.5, "refractive_index": 2.157, "birefringence": 0, "lowest_optical_vibration_at_Γ_in_cm⁻¹": 266, "highest_vibration_at_Γ_without_the_longitudinal_shift_in_cm⁻¹": 594, "highest_vibration_at_Γ_with_the_longitudinal_shift_in_cm⁻¹": 701}, "structure": {"cell": {"a": 5.061}, "sites": [["Zr", "4a", 0, 0, 0], ["O", "8c", 0.25, 0.25, 0.25]], "relaxed_in": "r²SCAN0", "starting_structure": "a measured one from the Crystallography Open Database"}, "notes_on_the_results": {"notes": ["Electronic permittivity ε∞, with the ions held: 4.65. Well below the gap and above the vibrations, the mean gives a refractive index of 2.157.", "Born charges in e, as means over directions: Zr +5.53, O −2.77.", "Static permittivity, with the ions free and the cell held: 32.5. The ions' part comes from the vibration at 266 cm⁻¹, whose kinetic energy is 74% O and 26% Zr.", "Optical vibrations at Γ, without the longitudinal shift, in cm⁻¹: 266* (×3), 594 (×3). Those marked * are infrared-active. The lowest one's kinetic energy is 74% O and 26% Zr, and the highest one's 100% O. With the field that a long polar wave brings, the highest frequency in any direction is 701 cm⁻¹, and that vibration's kinetic energy is 74% O and 26% Zr."]}, "run_times": {"this_calculation": ["Our DFT code, r²SCAN0 DFPT Γ-point phonons with their ground state (3 atoms, 7×7×7 k-mesh): 84 s on 16 vCPUs (Intel Xeon).", "Our DFT code, r²SCAN0 single point (3 atoms, 4×4×4 k-mesh): 2 s on 16 vCPUs (Intel Xeon).", "Our DFT code, r²SCAN0 DFPT permittivity and Born charges with their ground state, 2 runs (3 atoms): 5 s (4×4×4 k-mesh) and 35 s (7×7×7 k-mesh) on 16 vCPUs (Intel Xeon).", "Together these used 34 vCPU-minutes."]}}